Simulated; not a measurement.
{"formula": "Cs9GaO4", "space_group": "I4/mcm", "property": "phonon spectrum", "method": {"name": "harmonic phonons by finite displacements in r²SCAN+rVV10", "program": "The DFT code for the forces and phonopy 4.13 for the interpolation, with our own scripts for the force constants and sums", "known_error": "Our tests against measurement had no spectrum whose electrons changed their state."}, "notes": ["Wavevectors q are in the reciprocal axes of the conventional cell. After ≡ comes the shortest equivalent one."], "caution": "Some of these results are doubtful; see the notes after them.", "values": {"has_imaginary_modes": null, "highest_frequency_cm-1": null, "mean_frequency_cm-1": null, "zero_point_energy_meV_per_atom": null, "vibrational_entropy_J_per_K_mol_atoms": null, "isochoric_heat_capacity_J_per_K_mol_atoms": null}, "structure": {"cell": {"a": 15.522, "c": 12.387}, "sites": [["Cs", "4c", 0, 0, 0], ["Cs", "8h", 0.0805, 0.5805, 0], ["Cs", "8h", 0.3371, 0.8371, 0], ["Cs", "16j", 0.2756, 0, 0.25], ["Ga", "4b", 0, 0.5, 0.25], ["O", "16l", 0.0689, 0.5689, 0.3406]], "relaxed_in": "r²SCAN+rVV10", "starting_structure": "a calculated one from the Open Quantum Materials Database"}, "ground_state": {"method": "r²SCAN+rVV10", "program": "dft", "energy_above_hull_meV_per_atom": 0, "magnetic_order": "ferromagnetic", "kind_of_order_is_decided_in_this_method": false}, "notes_on_the_results": {"notes": ["The spectrum isn't settled, since shifts of the atoms by about 0.003 Å changed the energy or the moments by more than harmonic forces allow.", "So the following numbers, which the forces give all the same, don't count as values. They may be far off, and show neither that the crystal is stable nor that it would distort. They were found by frozen waves at 2 distinct wavevectors, interpolated by phonopy from a superlattice that is at least 12 Å across. The lowest mode is 6 cm⁻¹ at the zone-boundary point q = (0, 0, 1) ≡ (1, 0, 0).", "At Γ the optical modes are at 8, 15, 21 (×2), 22, 24 (×2), 26, 27 (×2), 28, 29, 31 (×2), 35, 35 (×2), 35 (×2), 37, 43, 47, 48 (×2), 49 (×2), 52, 56, 58, 59 (×2), 60, 60 (×2), 63, 63, 65, 66 (×2), 67, 67 (×2), 68, 69, 70, 78 (×2), 83, 91, 92, 99, 121, 140 (×2), 144, 145 (×2), 155 (×2), 165 (×2), 175, 179, 257, 276, 277, 279, 290, 309 (×2), 321 (×2), 327, 503 (×2), 511, 521 (×2), 531, 584 and 589 cm⁻¹. No mode elsewhere is higher.", "On the zone's boundary, where a wave doubles the cell, the lowest mode at each point is 6 cm⁻¹ at q = (0, 0, 1) ≡ (1, 0, 0). The softest has 99% of its kinetic energy on Cs, and moves the atoms mostly perpendicular to c. Cs moves furthest.", "The sums over the zone give a mean frequency of 139 cm⁻¹, a zero-point energy of 25.8 meV per atom, and at 298 K an entropy of 49.6 and a heat capacity of 23.3 J/(K·mol of atoms). The lowest gap in the spectrum runs from 70 to 78 cm⁻¹.", "The remaining notes are on the crystal's structure and ground state.", "The magnetic order is undecided, since a rougher run with opposed spins, which are slight within the atomic spheres, ended near or below parallel spins and wasn't followed up. DFT often gives a metal weak moments that the real one lacks, so this one's may not be real."]}, "run_times": {"this_property": ["r²SCAN+rVV10 single point, 24 runs (spin-polarised): from 74 s (28 atoms, 32 k-points) to 13 min (56 atoms, 16 k-points) on 16 vCPUs (AMD EPYC), summing to 2.6 h.", "phonopy, phonon spectrum and thermal properties from given force constants (28 atoms): 2 s on 4 vCPUs (AMD EPYC).", "Together these used 42 vCPU-hours."]}}